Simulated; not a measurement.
{"formula": "Cu2MnSnTe3S", "space_group": "Cm", "property": "lattice thermal conductivity", "of": {"temperature_K": 600}, "method": {"name": "the phonons' Boltzmann equation with three-phonon, four-phonon and isotope scattering but none by spins, and wave-like tunnelling between branches, on forces from r²SCAN+rVV10", "program": "The DFT code, phono3py 4.13 and FourPhonon 1.3, with our own scripts for the force constants", "known_error": "In our tests near 300 K, some in PBEsol, crystals that were too anharmonic for this method or had imaginary modes came out at 0.3 to 4 times the measured value."}, "notes": ["Te and S are ordered here on sites with like surroundings, over which a real sample may mix them at random. The conductivity is the ordered model's. Scattering by disorder is left out, so the disordered alloy's may be several times lower, above all where it mixes unlike masses.", "An element's sites are numbered in the order in which the structure lists them.", "Wavevectors q are in the reciprocal axes of the conventional cell.", "The values leave out spin–orbit coupling.", "The remaining notes are on the crystal's structure and ground state.", "Without a U, the gap in r²SCAN+rVV10 of a compound with moments on an open d shell can be several times too narrow.", "r²SCAN+rVV10 can choose the wrong magnetic order, or give one to a crystal that really has none."], "caution": "Some of these results are doubtful; see the notes after them.", "values": {"conductivity_W_per_m_K": null}, "structure": {"cell": {"a": 8.443, "b": 8.444, "c": 7.249, "beta": 125.16}, "sites": [["Cu", "4b", 0, 0.2249, 0], ["Mn", "2a", 0.4517, 0, 0.4487], ["Sn", "2a", 0.0016, 0, 0.4728], ["Te", "2a", 0.5978, 0, 0.1971], ["Te", "4b", 0.1274, 0.261, 0.7554], ["S", "2a", 0.1046, 0, 0.2105]], "relaxed_in": "r²SCAN+rVV10", "starting_structure": "a calculated one from the Open Quantum Materials Database"}, "ground_state": {"method": "r²SCAN+rVV10", "program": "dft", "energy_above_hull_meV_per_atom": 84, "magnetic_order": "antiferromagnetic"}, "notes_on_the_results": {"notes": ["The conductivity isn't settled, since in displacements as large as thermal motion's at 600 K the cubic forces are 33.8% of the harmonic ones, and we trust force constants of the lattice at rest only up to 30%. Its phonons' widths are on average 5.6% of their frequencies. The fitted force constants give no imaginary phonon.", "The solution itself came to 2.15 W/(m K), as a mean over directions. That and the figures below may be far off, and count as no values. In our tests, crystals that were too anharmonic mostly came out at 0.4 to 0.9 times their measured conductivities, but CuI at 4 times. The force constants were fitted to the forces in 86 randomly displaced supercells, without the long-range forces of Born charges, which couldn't be calculated.", "By direction, the solution came to 2.36 W/(m K) along a, 2.13 along b and 2.11 along c, and its principal values are 1.96, 2.13 and 2.36. The lowest lies 4° from the normal to a and b.", "The forces are those of the antiferromagnetic state that was calculated, at 0 K. Its spins then have less symmetry than the crystal, so the fit averages the force constants over their domains, and misses the harmonic forces by 0.9%. Heat that the spins carry is left out, and so is their scattering of phonons. That scattering would lower the lattice's part, above all where the spins are disordered. In our test at 300 K, MnF₂, MnO and MnTe, and NiO and Fe₂O₃ with a U, came out at 0.7 to 1.4 times their measured conductivities, but Cr₂O₃ at 3.4 times.", "The heat capacity is 1.55 MJ/(m³ K). In displacements as large as classical thermal motion's, the cubic forces are 34% of the harmonic ones. The strongest bonds set that figure, which says little of a loosely held atom. Over all the modes, most of which carry little heat, the phonons' widths are on average 5.6% of their frequencies, and would be 2.0% without four-phonon scattering. Four-phonon collisions make 27% of the scattering of those that carry the heat.", "Half of the heat is carried by phonons below 29 cm⁻¹, and nine tenths below 63, in a spectrum that reaches 304 and whose widest gap runs from 198 to 276. Half is carried by free paths of over 43 nm, in modes that hold 0.69% of the heat capacity. Half is carried by phonons that are faster than 1.8 km/s, and half by those that live longer than 21 ps. These medians follow whichever modes still carry the heat, so more scattering can raise them.", "By frequency, in steps of 10 cm⁻¹ from zero, the shares of the heat are 8, 19, 27, 18, 12, 5, 4, 2 and 2%, with 4% above 90. By branch, counted from the lowest at each wavevector, the first 6 carry 30, 30, 23, 2, 3 and 3%, and the other 18 together 10%.", "These are the 8 modes with the largest shares of the heat on this mesh of 1,458 wavevectors, each with its number of equivalent wavevectors, its frequency, speed and lifetime, and their joint share: branch 3 at q = (1/9, 0, −1/9), ×2, 22 cm⁻¹, 4.0 km/s, 63 ps, 2.6%; branch 3 at q = (0, 0, 1/9), ×2, 23 cm⁻¹, 3.6 km/s, 64 ps, 2.1%; branch 3 at q = (0, 1/9, 0), ×2, 17 cm⁻¹, 3.9 km/s, 63 ps, 1.9%; branch 3 at q = (1/9, 0, 0), ×2, 22 cm⁻¹, 3.9 km/s, 47 ps, 1.9%; branch 1 at q = (1/9, 1/9, −1/9), ×4, 11 cm⁻¹, 2.1 km/s, 100 ps, 1.9%; branch 2 at q = (0, 1/9, 0), ×2, 9 cm⁻¹, 2.1 km/s, 190 ps, 1.8%; branch 3 at q = (1/9, 1/9, 0), ×4, 26 cm⁻¹, 3.6 km/s, 32 ps, 1.7%; branch 3 at q = (0, 1/9, 1/9), ×4, 30 cm⁻¹, 3.7 km/s, 28 ps, 1.6%. The modes nearest Γ also stand for the longer waves that the mesh misses, so their shares, and those of the lowest frequencies, depend on the mesh. The four-phonon rates are sampled at random, so the lifetime and share of a mode that is scattered mostly that way can be far off.", "It would be 41% higher without four-phonon scattering, the same with one isotope of each element, and 1% lower by relaxation times, which treat every collision as resisting the flow. Tunnelling between modes gives 6% of it, or 0.12 W/(m K), which is left out of the shares of the heat above. Our own correction for the longest sound waves, which phono3py's mesh samples poorly, gives 12% of the conductivity. In grains of 100 nm, whose walls scatter every phonon, it is 1.40 W/(m K), or 65% as much. That includes 0.12 W/(m K) of tunnelling, which was calculated again with the walls' scattering added to the modes' widths. Of the heat in those grains, tunnelling aside, half is carried below 36 cm⁻¹ and nine tenths below 72, and the lowest three branches carry 74%. With tunnelling, the conductivity within such a grain is 1.57 W/(m K) along a, 1.41 along b and 1.35 along c. Tunnelling isn't calculated again for the mean values without four-phonon scattering and with one isotope of each element, but is held at 0.12 W/(m K).", "By the fitted force constants, the lowest optical mode at Γ is 51 cm⁻¹, moving the atoms mostly along a, with 47% of its kinetic energy on Te (26% on Te2 and 21% on Te1), 21% on Cu, 19% on Sn and 10% on Mn; and the lowest mode of the waves that double the cell, at q = (1, 0, 1/2), is 34 cm⁻¹, moving the atoms mostly along a, with 62% of its kinetic energy on Te (61% on Te2) and 37% on Cu. Under 40 cm⁻¹ the fit can be off by tens of cm⁻¹, and can hide a weak instability. A mode can be low because its atoms are heavy, so these shares needn't show which atom is held most loosely.", "At 600 K its phonons are strongly damped. Heat then also shifts their frequencies, which is left out, and can change the value by a third or more.", "A separate calculation of its harmonic spectrum, by frozen waves, found no imaginary mode at its own wavevectors."]}, "run_times": {"this_property": ["Drawing of randomly displaced supercells: 2 s on 4 vCPUs (AMD EPYC).", "r²SCAN+rVV10 single point, 90 runs (spin-polarised): from 47 s (48 atoms, 3×3×3 k-mesh) to 9.1 min (80 atoms, 18 k-points) on 16 vCPUs, summing to 4.3 h.", "PBEsol+U single point, 4 runs (16 atoms, spin-polarised): from 24 s (18 k-points, light settings) to 56 s (24 k-points) on 4 vCPUs (Intel Xeon), summing to 2.4 min.", "PBEsol+U single point, 2 runs (16 atoms, spin-polarised): 63 s (105 k-points) and 72 s (128 k-points) on 16 vCPUs (Intel Xeon).", "PBEsol+U search for the lowest filling of the orbitals, 2 runs (16 atoms, 8 k-points, spin-polarised, light settings): 36 to 44 s each on 4 vCPUs (Intel Xeon).", "PBEsol+U relaxation (16 atoms, 60 k-points, spin-polarised, 6 steps): 63 s on 16 vCPUs (Intel Xeon).", "PBEsol+U single point with band energies, 3 runs (16 atoms, 105 k-points, spin-polarised): from 31 s (bands at 29 k-points) to 50 s (bands at 176 k-points) on 16 vCPUs, summing to 1.9 min.", "phono3py and FourPhonon, phonon Boltzmann transport with three-phonon scattering and randomly sampled four-phonon processes, after a fit of force constants to given forces (8 atoms, 1,458 three-phonon q-points): 5.2 min on 16 vCPUs (AMD EPYC).", "Together these used 72 vCPU-hours."]}}